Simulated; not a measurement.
{"formula": "K(HF)(H2PO4)", "space_group": "P2_1/c", "property": "phonon spectrum", "method": {"name": "harmonic phonons by finite displacements in r²SCAN", "program": "The DFT code for the forces and phonopy 4.13 for the interpolation, with our own scripts for the force constants and sums", "known_error": "In our tests of r²SCAN on insulators without moments, the highest optical frequency at Γ, without any longitudinal shift, was typically 1.3% from the measured one (91 crystals) and the entropy at 298 K 1.2% (62), with nine in ten within about 6 and 4%, but one soft polar mode was 30% too low."}, "notes": ["The force constants are from frozen waves at 8 distinct wavevectors, on a superlattice that is at least 12 Å across.", "The LO–TO splitting is from Born charges and ε∞ found by perturbation theory with r²SCAN.", "The optical frequencies at Γ are without the shift of the longitudinal modes.", "The sums over the modes are given whether or not the crystal survives to each temperature, and leave out anharmonicity and thermal expansion.", "An instability between the calculated wavevectors could be missed, as could a weak one to a uniform strain.", "The Debye temperature is that of a Debye spectrum with the same mean frequency, and can lie far from the usual one, which rests on the sound waves.", "The dispersion's lines are in the reciprocal axes of the conventional cell, and run from Γ up to the wave that doubles the primitive cell. A point with * is interpolated, which is least sure for the lowest branches, and can make a real mode imaginary. At ζ = 0 the longitudinal modes have their shift for that direction. Only the lowest and the highest modes are listed, and … stands for the rest.", "Wavevectors q are in the reciprocal axes of the conventional cell.", "The remaining notes are on the crystal's structure and ground state.", "The gap in r²SCAN is typically 20 to 30% too narrow, by our tests."], "values": {"has_imaginary_modes": false, "highest_frequency_cm-1": 3079, "optical_frequencies_at_gamma_cm-1": [44, 48, 50, 60, 66, 70, 72, 72, 76, 83, 85, 87, 91, 96, 100, 108, 111, 114, 114, 121, 126, 129, 133, 137, 142, 144, 147, 148, 158, 159, 166, 170, 173, 176, 176, 181, 208, 223, 225, 243, 263, 300, 305, 318, 332, 373, 374, 383, 395, 410, 418, 434, 440, 493, 497, 497, 504, 521, 537, 543, 555, 563, 571, 583, 586, 783, 785, 813, 819, 875, 889, 892, 910, 942, 950, 955, 966, 976, 987, 990, 1005, 1009, 1047, 1048, 1050, 1053, 1058, 1073, 1075, 1110, 1112, 1117, 1124, 1175, 1180, 1180, 1180, 1246, 1263, 1270, 1287, 1305, 1317, 1318, 1333, 2279, 2280, 2287, 2316, 2641, 2653, 2669, 2784, 2920, 2925, 3017, 3035], "highest_longitudinal_frequency_at_gamma_cm-1": 3079, "frequencies_at_zone_boundary_cm-1": {"q = (0, 1/2, 0)": [25, 25, 34, 34, 57, 57, 62, 62, 66, 66, 75, 75, 81, 81, 87, 87, 98, 98, 110, 110, 115, 115, 125, 125, 130, 130, 143, 143, 145, 145, 152, 152, 162, 162, 173, 173, 181, 181, 198, 198, 227, 227, 258, 258, 302, 302, 324, 324, 373, 373, 390, 390, 414, 414, 438, 438, 496, 496, 504, 504, 534, 534, 558, 558, 566, 566, 590, 590, 784, 784, 820, 820, 879, 879, 904, 904, 947, 947, 963, 963, 990, 990, 1003, 1003, 1032, 1032, 1050, 1050, 1057, 1057, 1075, 1075, 1111, 1111, 1124, 1124, 1176, 1176, 1183, 1183, 1256, 1256, 1278, 1278, 1312, 1312, 1327, 1327, 2282, 2282, 2310, 2310, 2647, 2647, 2783, 2783, 2922, 2922, 3041, 3041], "q = (1/2, 1/2, 1/2)": [45, 45, 55, 55, 59, 59, 69, 69, 72, 72, 74, 74, 85, 85, 85, 85, 92, 92, 105, 105, 109, 109, 123, 123, 133, 133, 141, 141, 147, 147, 149, 149, 160, 160, 173, 173, 176, 176, 188, 188, 236, 236, 244, 244, 315, 315, 320, 320, 384, 384, 390, 390, 424, 424, 441, 441, 493, 493, 502, 502, 531, 531, 551, 551, 566, 566, 578, 578, 781, 781, 803, 803, 886, 886, 899, 899, 946, 946, 960, 960, 977, 977, 985, 985, 1036, 1036, 1052, 1052, 1055, 1055, 1077, 1077, 1134, 1134, 1139, 1139, 1181, 1181, 1182, 1182, 1248, 1248, 1280, 1280, 1319, 1319, 1330, 1330, 2275, 2275, 2357, 2357, 2662, 2662, 2737, 2737, 2925, 2925, 3042, 3042], "q = (0, 1/2, 1/2)": [46, 46, 54, 54, 62, 62, 66, 66, 72, 72, 75, 75, 90, 90, 98, 98, 102, 102, 107, 107, 118, 118, 122, 122, 124, 124, 140, 140, 143, 143, 152, 152, 162, 162, 165, 165, 185, 185, 192, 192, 241, 241, 243, 243, 310, 310, 317, 317, 379, 379, 388, 388, 420, 420, 433, 433, 493, 493, 496, 496, 529, 529, 550, 550, 568, 568, 586, 586, 781, 781, 822, 822, 888, 888, 900, 900, 949, 949, 960, 960, 978, 978, 984, 984, 1035, 1035, 1043, 1043, 1071, 1071, 1073, 1073, 1122, 1122, 1132, 1132, 1174, 1174, 1187, 1187, 1254, 1254, 1278, 1278, 1317, 1317, 1328, 1328, 2275, 2275, 2341, 2341, 2660, 2660, 2726, 2726, 2921, 2921, 3025, 3025], "q = (1/2, 0, 1/2)": [47, 47, 52, 52, 61, 61, 68, 68, 72, 72, 78, 78, 80, 80, 82, 82, 96, 96, 102, 102, 108, 108, 123, 123, 134, 134, 140, 140, 144, 144, 151, 151, 159, 159, 169, 169, 178, 178, 202, 202, 220, 220, 250, 250, 315, 315, 320, 320, 384, 384, 391, 391, 423, 423, 441, 441, 493, 493, 501, 501, 532, 532, 549, 549, 567, 567, 578, 578, 781, 781, 803, 803, 885, 885, 899, 899, 946, 946, 961, 961, 976, 976, 987, 987, 1035, 1035, 1050, 1050, 1056, 1056, 1078, 1078, 1132, 1132, 1140, 1140, 1175, 1175, 1188, 1188, 1246, 1246, 1286, 1286, 1312, 1312, 1334, 1334, 2274, 2274, 2359, 2359, 2659, 2659, 2740, 2740, 2925, 2925, 3042, 3042], "q = (0, 0, 1/2)": [49, 49, 53, 53, 61, 61, 68, 68, 75, 75, 77, 77, 87, 87, 92, 92, 102, 102, 104, 104, 118, 118, 122, 122, 126, 126, 134, 134, 145, 145, 157, 157, 162, 162, 164, 164, 182, 182, 208, 208, 220, 220, 252, 252, 311, 311, 317, 317, 378, 378, 389, 389, 421, 421, 432, 432, 490, 490, 499, 499, 529, 529, 549, 549, 567, 567, 587, 587, 781, 781, 822, 822, 887, 887, 900, 900, 949, 949, 960, 960, 977, 977, 986, 986, 1035, 1035, 1043, 1043, 1071, 1071, 1073, 1073, 1118, 1118, 1138, 1138, 1174, 1174, 1186, 1186, 1252, 1252, 1284, 1284, 1310, 1310, 1331, 1331, 2274, 2274, 2342, 2342, 2656, 2656, 2728, 2728, 2921, 2921, 3024, 3024], "q = (1/2, 1/2, 0)": [49, 49, 62, 62, 66, 66, 70, 70, 80, 80, 82, 82, 85, 85, 92, 92, 97, 97, 107, 107, 115, 115, 123, 123, 129, 129, 131, 131, 135, 135, 148, 148, 158, 158, 166, 166, 186, 186, 203, 203, 220, 220, 249, 249, 306, 306, 320, 320, 376, 376, 394, 394, 418, 418, 447, 447, 497, 497, 508, 508, 527, 527, 548, 548, 564, 564, 579, 579, 780, 780, 805, 805, 879, 879, 907, 907, 943, 943, 958, 958, 981, 981, 995, 995, 1031, 1031, 1053, 1053, 1059, 1059, 1081, 1081, 1129, 1129, 1135, 1135, 1176, 1176, 1185, 1185, 1251, 1251, 1279, 1279, 1319, 1319, 1326, 1326, 2293, 2293, 2311, 2311, 2647, 2647, 2726, 2726, 2924, 2924, 3021, 3021], "q = (1/2, 0, 0)": [50, 54, 56, 60, 64, 67, 68, 69, 74, 76, 77, 83, 84, 91, 94, 98, 100, 101, 101, 107, 118, 120, 122, 124, 126, 127, 129, 134, 137, 142, 144, 156, 157, 161, 162, 165, 177, 186, 187, 206, 220, 230, 243, 255, 303, 312, 315, 325, 376, 377, 386, 398, 417, 424, 442, 446, 497, 499, 508, 509, 525, 530, 541, 555, 560, 567, 576, 581, 778, 783, 803, 807, 874, 889, 894, 914, 939, 949, 955, 960, 978, 982, 991, 998, 1015, 1053, 1054, 1056, 1058, 1060, 1064, 1088, 1129, 1129, 1129, 1141, 1175, 1178, 1178, 1191, 1245, 1260, 1266, 1301, 1302, 1318, 1326, 1333, 2288, 2295, 2308, 2322, 2644, 2653, 2671, 2766, 2922, 2928, 3016, 3025]}, "dispersion_cm-1": {"(ζ, 0, 0)": {"ζ = 0": [0, 0, 0, 44, 48, 50, 60, 66, 70, 72, 76, 80, 83, 85, 87, 91, 96, "…", 2784, 2920, 2925, 3017, 3049], "ζ = 1/4*": [30, 33, 45, 56, 56, 63, 63, 68, 69, 74, 76, 78, 82, 88, 89, "…", 2774, 2921, 2926, 3021, 3031], "ζ = 1/2": [50, 54, 56, 60, 64, 67, 68, 69, 74, 76, 77, 83, 84, 91, 94, "…", 2766, 2923, 2928, 3016, 3025]}, "(0, ζ, 0)": {"ζ = 0": [0, 0, 0, 44, 49, 50, 60, 66, 72, 72, 75, 76, 83, 85, 90, 93, 96, "…", 2784, 2920, 2925, 3035, 3046], "ζ = 1/4*": [13, 19, 25, 39, 46, 58, 60, 65, 67, 71, 73, 78, 83, 84, 88, "…", 2784, 2921, 2924, 3037, 3045], "ζ = 1/2": [25, 25, 34, 34, 57, 57, 62, 62, 66, 66, 75, 75, 81, 81, 87, 87, 98, 98, 110, 110, 115, 115, 125, 125, 130, 130, 143, 143, 145, 145, "…", 2310, 2310, 2647, 2647, 2783, 2783, 2922, 2922, 3041, 3041]}, "(0, 0, ζ)": {"ζ = 0": [0, 0, 0, 44, 48, 50, 60, 66, 70, 72, 73, 76, 83, 85, 87, 91, 96, "…", 2784, 2920, 2925, 3017, 3042], "ζ = 1/4*": [28, 32, 49, 52, 54, 57, 60, 69, 70, 74, 75, 81, 83, 85, 86, "…", 2762, 2920, 2924, 3020, 3033], "ζ = 1/2": [49, 49, 53, 53, 61, 61, 68, 68, 75, 75, 77, 77, 87, 87, 92, 92, 102, 102, 104, 104, 118, 118, 122, 122, 126, 126, 134, 134, 145, 145, "…", 2342, 2342, 2656, 2656, 2728, 2728, 2921, 2921, 3024, 3024]}}, "density_of_states": {"bin_width_cm-1": 200, "percent_of_modes": [33, 11, 13, 2, 12, 13, 7, 0, 0, 0, 0, 3, 0, 3, 2, 2]}, "mean_frequency_cm-1": 757, "mean_frequency_by_element_cm-1": {"K": 115, "H": 1541, "P": 627, "O": 496, "F": 225}, "debye_temperature_of_the_mean_frequency_K": 1453, "widest_gap_cm-1": 928, "branch_groups": [{"branches": 44, "range_cm-1": [0, 271], "kinetic_energy_percent": {"O": 41, "K": 27, "F": 21}}, {"branches": 4, "range_cm-1": [300, 332], "kinetic_energy_percent": {"O": 67, "F": 26}}, {"branches": 4, "range_cm-1": [373, 398], "kinetic_energy_percent": {"O": 73, "F": 14}}, {"branches": 4, "range_cm-1": [410, 447], "kinetic_energy_percent": {"O": 83}}, {"branches": 4, "range_cm-1": [488, 511], "kinetic_energy_percent": {"O": 70, "P": 24}}, {"branches": 8, "range_cm-1": [521, 595], "kinetic_energy_percent": {"O": 75, "P": 17}}, {"branches": 2, "range_cm-1": [778, 785], "kinetic_energy_percent": {"H": 95}}, {"branches": 2, "range_cm-1": [803, 824], "kinetic_energy_percent": {"H": 95}}, {"branches": 4, "range_cm-1": [874, 914], "kinetic_energy_percent": {"O": 88}}, {"branches": 16, "range_cm-1": [939, 1099], "kinetic_energy_percent": {"H": 49, "O": 31, "P": 19}}, {"branches": 8, "range_cm-1": [1110, 1203], "kinetic_energy_percent": {"H": 52, "O": 28, "P": 20}}, {"branches": 8, "range_cm-1": [1244, 1341], "kinetic_energy_percent": {"H": 90}}, {"branches": 4, "range_cm-1": [2269, 2397], "kinetic_energy_percent": {"H": 92}}, {"branches": 4, "range_cm-1": [2641, 2784], "kinetic_energy_percent": {"H": 93}}, {"branches": 2, "range_cm-1": [2920, 2928], "kinetic_energy_percent": {"H": 93}}, {"branches": 2, "range_cm-1": [3015, 3079], "kinetic_energy_percent": {"H": 94}}], "zero_point_energy_meV_per_atom": 140.9, "vibrational_free_energy_meV_per_atom": {"50 K": 140, "100 K": 138, "200 K": 128, "298 K": 113, "600 K": 40, "1000 K": -102}, "vibrational_entropy_J_per_K_mol_atoms": {"50 K": 2.3, "100 K": 6.2, "200 K": 12.5, "298 K": 17.4, "600 K": 28.8, "1000 K": 39.1}, "isochoric_heat_capacity_J_per_K_mol_atoms": {"50 K": 4.0, "100 K": 7.4, "200 K": 11.0, "298 K": 13.6, "600 K": 18.7, "1000 K": 21.6}, "isochoric_specific_heat_at_298_K_J_per_g_K": 0.873, "mean_on_site_force_constant_N_per_m": {"K": 37, "H": 179, "P": 1060, "O": 405, "F": 190}, "rms_displacement_along_one_axis_at_298_K_Å": {"K": 0.163, "H": 0.182, "P": 0.125, "O": 0.153, "F": 0.212}, "rms_displacement_along_one_axis_at_0_K_Å": {"K": 0.067, "H": 0.128, "P": 0.051, "O": 0.07, "F": 0.089}, "rms_displacement_by_axis_at_298_K_Å": {"K": {"a": 0.161, "b": 0.176, "c": 0.157}, "H": {"a": 0.183, "b": 0.169, "c": 0.179}, "P": {"a": 0.13, "b": 0.118, "c": 0.121}, "O": {"a": 0.155, "b": 0.144, "c": 0.148}, "F": {"a": 0.194, "b": 0.188, "c": 0.192}}}, "structure": {"cell": {"a": 6.166, "b": 12.117, "c": 6.985, "beta": 115.51}, "sites": [["K", "4e", 0.1417, 0.1326, 0.386], ["H", "4e", 0.0264, 0.6139, 0.7045], ["H", "4e", 0.4558, 0.7075, 0.2823], ["H", "4e", 0.4711, 0.5192, 0.3106], ["P", "4e", 0.3496, 0.6407, 0.5927], ["O", "4e", 0.0995, 0.6671, 0.5687], ["O", "4e", 0.3667, 0.6208, 0.3856], ["O", "4e", 0.4456, 0.5366, 0.7411], ["O", "4e", 0.475, 0.2386, 0.7889], ["F", "4e", 0.0262, 0.0752, 0.6934]], "relaxed_in": "r²SCAN", "starting_structure": "a measured one from the Crystallography Open Database"}, "ground_state": {"method": "r²SCAN", "program": "dft", "energy_above_hull_meV_per_atom": 0, "magnetic_order": "none"}, "notes_on_the_results": {"notes": ["The zone's boundary is listed only where a wave doubles the cell. The softest mode there has 41% of its kinetic energy on O, 26% on K, 19% on P and 12% on F."]}, "run_times": {"this_property": ["r²SCAN single point (40 atoms, 24 k-points): 31 s on 4 vCPUs (AMD EPYC).", "r²SCAN single point, 272 runs: from 7 s (40 atoms, 24 k-points) to 31 s (80 atoms, 12 k-points) on 16 vCPUs (AMD EPYC), summing to 71 min.", "r²SCAN DFPT permittivity and Born charges with their ground state (40 atoms, 20 k-points, further k-points of its own for the field's response): 24 s on 16 vCPUs (AMD EPYC).", "phonopy, phonon spectrum and thermal properties from given force constants (40 atoms): 15 s on 4 vCPUs (AMD EPYC).", "phonopy, phonon density of states from given force constants (40 atoms): 6 s on 4 vCPUs (AMD EPYC).", "phonopy, phonon dispersion from given force constants (40 atoms): 2 s on 4 vCPUs (AMD EPYC).", "Together these used 19 vCPU-hours."]}}